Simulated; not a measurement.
{"formula": "ZnGa2GeN4", "space_group": "I-42m", "property": "surface energy and band edges", "of": {"face": "(1 0 1)", "terminations": ["Zn, with N at 0.57 Å beneath it as cut", "N, with Ga at 0.44 Å beneath it as cut"]}, "method": {"name": "r²SCAN on a slab", "program": "dft"}, "notes": ["The cut breaks 8.9 Ga–N (1.95 Å) and 8.9 Zn–N (2.03 Å) bonds per nm², for the two new faces together.", "The slab's two sides differ, so its energy and stress are their means, and any pair of numbers is in the order of the terminations.", "The slab is bare and stoichiometric. A learned potential (PET-OMat) chose its cut.", "The remaining notes are on the crystal's structure and ground state.", "The gap in r²SCAN is typically 20 to 30% too narrow, by our tests."], "caution": "Some of these results are doubtful; see the notes after them.", "values": {"mean_surface_energy_J_per_m2": null, "ionisation_energy_eV": null, "electron_affinity_eV": null}, "structure": {"cell": {"a": 4.524, "c": 8.867}, "sites": [["Zn", "2a", 0, 0, 0], ["Ga", "4d", 0, 0.5, 0.25], ["Ge", "2b", 0, 0, 0.5], ["N", "8i", 0.234, 0.234, 0.3748]], "relaxed_in": "r²SCAN", "starting_structure": "a calculated one from the Alexandria database", "slab": {"atoms": 40, "thickness_A": 20.1, "surface_cell": {"a": 4.52, "b": 5.47, "gamma": 114.4}}}, "ground_state": {"method": "r²SCAN", "program": "dft", "energy_above_hull_meV_per_atom": 6, "magnetic_order": "none"}, "notes_on_the_results": {"notes": ["As cut, the slab has an electric field inside, from a polar cut or from charge that passes between its sides, and it wasn't relaxed. Another termination of this face needn't have one. Such a field tilts a slab's levels, and makes its energy depend on its thickness. So its figures are unreliable, and none is given as a value."], "on_the_method": {"known_error": "None applies, since it gives no value."}}, "run_times": {"this_property": ["The learned potential PET-OMat, first guess at the structure, which DFT may not use (8 atoms): 9 s on 4 vCPUs (Intel Xeon).", "The learned potential PET-OMat, screening and relaxations of candidate slabs, 4 runs (at most 128 atoms): from 64 s (1 face) to 4.0 min (13 faces) on 16 vCPUs, summing to 7.5 min.", "r²SCAN single point, 22 runs: from 13 s (48 atoms, 6 k-points, cell with vacuum) to 7.6 min (80 atoms, 70 k-points, cell with vacuum) on 16 vCPUs (AMD EPYC), summing to 33 min.", "r²SCAN single point, 11 runs: from 9 s (8 atoms, 128 k-points) to 2.2 min (8 atoms, 2,250 k-points) on 4 vCPUs (AMD EPYC), summing to 7.4 min.", "r²SCAN relaxation in a fixed cell, 6 runs (cell with vacuum): from 15 s (32 atoms, 9 k-points, 5 steps) to 95 s (80 atoms, 15 k-points, 5 steps) on 16 vCPUs, summing to 4.4 min.", "r²SCAN single point with band energies, 3 runs (cell with vacuum): from 42 s (48 atoms, 16 k-points, bands at 24 k-points) to 2.7 min (80 atoms, 24 k-points, bands at 29 k-points) on 16 vCPUs (AMD EPYC), summing to 5.5 min.", "r²SCAN single point with band energies, 2 runs (8 atoms, bands at 1 k-point): 6 s (75 k-points) and 8 s (5×5×5 k-mesh) on 4 vCPUs (AMD EPYC).", "HSE06 single point (8 atoms, 5×5×5 k-mesh): 8 s on 16 vCPUs (AMD EPYC).", "HSE06 single point, 3 runs (cell with vacuum): from 3.4 min (32 atoms, 9 k-points) to 24 min (48 atoms, 8 k-points) on 16 vCPUs (AMD EPYC), summing to 43 min.", "Together these used 25 vCPU-hours.", "These runs were for 7 cuts of its faces together."]}}